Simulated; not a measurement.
{"material": "amorphous Hf₅₀Zr₂₇Al₁₃Nb₁₀ oxide", "family": "amorphous high-κ oxides", "design": {"base": "Hf", "second": "Al", "second_percent": 13, "third": "Nb", "third_percent": 10, "fourth": "Zr", "fourth_percent": 27, "nitrogen": 0}, "nominal_atomic_percent": {"Al": 4.36, "Hf": 16.75, "Nb": 3.35, "O": 66.5, "Zr": 9.05}, "method": "One cell of this glass, which learned potentials quenched from the melt and DFT then relaxed. One cell's values scatter about the glass's. Springs kept the hot anions from pairing. So fast a quench leaves more disorder than a real glass has, and the composition may really crystallise or unmix. VASP then calculated the cells in r²SCAN+rVV10 at one k-point, without spin. A cell counts as relaxed if no force is over 0.15 eV/Å. A learned potential proposes how the ions follow a strain or a field, and directions in which it slides are pinned. That can leave one cell's modulus a fifth too high. The moduli are Voigt's averages, an upper bound. Neighbours are counted within 1.32 times the cation's usual distance to its three nearest anions, and their means are over the cations. The mean bond length averages each kind of bond's median. The formation energy is from the elements' crystals and molecules, whose runs had their own cutoff and k-meshes, with no correction. The electrons' responses are plain r²SCAN's. The spectrum is of independent electrons on a finer mesh, with the empty bands raised by HSE06's shift. Tauc's line is fitted where α is 30,000 to 200,000 per cm, and no gap is given where it ends well below the cells' lowest transitions. The index is at 633 nm, from ε∞ in a finite field, with that spectrum's dispersion.", "check_against_measurements": {"summary": "Against measurements on dense films and bulk glasses of oxides and oxynitrides, this method's mean error, and its root-mean-square error in a change, were: density 1% low and 5% (45 cases); Young's modulus 18% low and 21% (29 cases); index 1% high and 3% (34 cases); dielectric constant κ 3% low and 37% (76 cases); Tauc gap 13% low and 23% (31 cases, and 1 with no value). Over amorphous materials of all sorts, they were 1% high and 2% for 50 bond lengths, and 1% high and 13% for 53 coordination numbers. No formation energy or thermal conductivity was compared.", "properties": {"density": {"bar": "met", "least_change_taken_as_resolved": "12%"}, "Young's modulus": {"bar": "missed, with an error in a change of 21% (23% among films), against a bar of 11% and 64% for predicting no change", "least_change_taken_as_resolved": "26%"}, "refractive index": {"bar": "missed, with an error in a change of 4.1% among films, against a bar of 3.5% and 19% for predicting no change", "least_change_taken_as_resolved": "7%"}, "dielectric constant κ": {"bar": "missed, with an error in a change of 37% (45% among films), against a bar of 15% and 90% for predicting no change", "least_change_taken_as_resolved": "57%"}, "Tauc gap": {"bar": "missed, with an error in a change of 23%, against a bar of 9% and 39% for predicting no change", "least_change_taken_as_resolved": "26%"}, "mean bond length": {"bar": "missed, with an error in a change of 2.7% among films, against a bar of 2% and 22% for predicting no change", "least_change_taken_as_resolved": "4%"}, "mean coordination number": {"bar": "missed, with an error in a change of 13% (15% among films), against a bar of 10% and 69% for predicting no change", "least_change_taken_as_resolved": "17%"}}}, "atoms_in_the_cell": {"Al": 5, "Hf": 17, "Nb": 3, "O": 67, "Zr": 9}, "density_g_per_cm3": 7.286, "youngs_modulus_gpa": 134.85, "mean_coordination": 6.324, "mean_bond_length_angstrom": 2.076, "formation_energy_ev_per_atom": -3.563, "static_dielectric_constant": 19.964, "refractive_index": 2.102, "tauc_gap_ev": 4.666, "bulk_modulus_gpa": 124.706, "shear_modulus_gpa": 51.088, "electronic_dielectric_constant": 4.277, "hse06_gap_between_levels_at_gamma_ev": 4.381, "failures": [], "structure_from_the_learned_potential": {"cubic_cell_side_angstrom": 10.687, "positions_angstrom": {"Al": [[5.296, 9.166, 5.401], [2.126, 7.732, 5.79], [7.169, 3.673, 3.574], [6.847, 10.08, 7.6], [3.277, 10.036, 3.836]], "Hf": [[10.18, 6.926, 4.285], [3.521, 1.875, 9.437], [8.475, 8.215, 9.402], [2.471, 4.687, 0.535], [9.222, 4.25, 9.408], [2.293, 4.617, 4.557], [6.831, 6.152, 6.75], [3.125, 6.981, 2.828], [8.462, 6.284, 1.265], [0.18, 1.659, 0.409], [5.499, 6.952, 10.239], [3.544, 9.159, 8.465], [5.834, 3.768, 0.254], [6.57, 3.048, 7.733], [6.043, 6.143, 3.707], [9.536, 9.936, 1.962], [2.729, 10.097, 0.818]], "Nb": [[10.586, 9.343, 7.255], [3.605, 1.756, 5.807], [6.192, 8.822, 1.917]], "O": [[6.864, 5.442, 0.079], [0.257, 0.394, 7.57], [9.423, 6.256, 9.934], [2.014, 1.155, 10.557], [10.287, 6.088, 2.248], [9.319, 0.181, 4.022], [7.074, 9.688, 9.413], [10.522, 8.278, 8.777], [2.333, 3.381, 6.244], [4.052, 10.644, 9.768], [9.653, 8.357, 0.563], [3.699, 2.887, 4.198], [4.38, 0.202, 5.071], [8.636, 9.304, 7.483], [2.171, 6.752, 1.054], [5.774, 4.057, 2.395], [6.461, 1.971, 3.694], [10.456, 4.256, 7.568], [10.569, 2.309, 5.835], [5.173, 9.374, 7.274], [7.238, 7.779, 0.354], [10.364, 2.545, 9.327], [8.829, 3.098, 4.016], [4.082, 7.26, 8.751], [6.717, 4.659, 5.081], [4.337, 5.249, 10.332], [10.037, 1.833, 2.201], [3.808, 3.001, 0.777], [7.568, 2.994, 9.691], [0.748, 10.488, 1.494], [1.193, 3.086, 3.503], [7.442, 10.224, 1.605], [9.855, 8.499, 3.199], [0.031, 4.894, 4.61], [2.469, 6.118, 6.538], [6.104, 1.803, 0.906], [2.816, 1.227, 7.584], [7.352, 7.569, 2.804], [6.875, 10.21, 5.75], [7.898, 5.208, 2.924], [9.061, 4.229, 0.808], [0.276, 8.281, 5.692], [4.099, 5.787, 4.283], [6.077, 7.429, 5.384], [1.957, 0.391, 4.578], [7.987, 2.411, 6.357], [2.085, 8.856, 10.044], [3.702, 0.48, 2.343], [7.961, 4.615, 7.709], [5.29, 5.006, 7.486], [5.045, 6.839, 2.015], [9.242, 0.459, 10.666], [2.67, 8.939, 2.519], [1.612, 6.783, 4.245], [0.843, 3.592, 0.86], [5.128, 2.968, 9.181], [3.495, 8.541, 4.958], [8.78, 6.264, 5.735], [5.385, 9.306, 3.503], [6.929, 7.143, 8.525], [2.417, 3.526, 8.938], [1.659, 5.822, 9.506], [5.141, 2.353, 6.482], [2.611, 4.926, 2.523], [2.028, 8.889, 7.239], [4.843, 8.769, 0.515], [6.804, 1.053, 8.243]], "Zr": [[10.219, 4.009, 2.556], [0.342, 1.399, 4.093], [0.756, 7.343, 10.455], [3.294, 5.328, 8.13], [9.246, 4.137, 5.918], [7.767, 1.064, 4.89], [7.338, 0.844, 10.291], [4.684, 2.196, 2.558], [0.881, 2.491, 7.6]]}}, "structure_relaxed_by_dft": {"cubic_cell_side_angstrom": 10.677, "positions_angstrom": {"Al": [[5.288, 9.146, 5.404], [2.109, 7.723, 5.781], [7.179, 3.66, 3.572], [6.828, 10.069, 7.597], [3.282, 10.028, 3.835]], "Hf": [[10.165, 6.92, 4.266], [3.531, 1.873, 9.446], [8.467, 8.226, 9.402], [2.465, 4.676, 0.52], [9.209, 4.258, 9.385], [2.287, 4.606, 4.538], [6.834, 6.163, 6.749], [3.129, 6.975, 2.814], [8.456, 6.299, 1.266], [0.183, 1.654, 0.408], [5.485, 6.945, 10.238], [3.524, 9.145, 8.472], [5.848, 3.774, 0.248], [6.552, 3.057, 7.709], [6.041, 6.115, 3.7], [9.518, 9.947, 1.966], [2.728, 10.091, 0.822]], "Nb": [[10.58, 9.331, 7.251], [3.584, 1.74, 5.801], [6.175, 8.809, 1.91]], "O": [[6.875, 5.454, 0.073], [0.262, 0.394, 7.572], [9.407, 6.262, 9.925], [2.018, 1.155, 10.559], [10.309, 6.093, 2.198], [9.315, 0.184, 4.026], [7.05, 9.684, 9.409], [10.518, 8.284, 8.787], [2.332, 3.383, 6.242], [4.053, 10.635, 9.761], [9.623, 8.358, 0.571], [3.686, 2.89, 4.197], [4.395, 0.194, 5.063], [8.625, 9.3, 7.484], [2.178, 6.735, 1.051], [5.798, 4.074, 2.398], [6.448, 1.975, 3.693], [10.442, 4.263, 7.564], [10.563, 2.31, 5.83], [5.158, 9.355, 7.277], [7.217, 7.789, 0.356], [10.348, 2.547, 9.323], [8.821, 3.061, 4.019], [4.075, 7.249, 8.748], [6.73, 4.645, 5.078], [4.339, 5.233, 10.318], [10.011, 1.822, 2.197], [3.815, 2.992, 0.774], [7.557, 3.005, 9.671], [0.752, 10.488, 1.519], [1.181, 3.088, 3.489], [7.434, 10.209, 1.622], [9.824, 8.491, 3.193], [0.025, 4.892, 4.585], [2.46, 6.118, 6.532], [6.105, 1.809, 0.907], [2.82, 1.229, 7.585], [7.341, 7.535, 2.797], [6.868, 10.19, 5.749], [7.963, 5.181, 2.932], [9.049, 4.218, 0.789], [0.267, 8.241, 5.693], [4.107, 5.79, 4.265], [6.063, 7.416, 5.372], [1.985, 0.427, 4.584], [7.985, 2.41, 6.362], [2.084, 8.835, 10.054], [3.721, 0.473, 2.34], [7.95, 4.624, 7.691], [5.29, 4.999, 7.467], [5.056, 6.825, 1.984], [9.239, 0.443, 10.647], [2.663, 8.933, 2.52], [1.616, 6.774, 4.227], [0.842, 3.582, 0.865], [5.128, 2.976, 9.173], [3.48, 8.539, 4.963], [8.764, 6.264, 5.724], [5.37, 9.265, 3.505], [6.929, 7.146, 8.52], [2.416, 3.521, 8.943], [1.648, 5.815, 9.499], [5.136, 2.337, 6.463], [2.628, 4.913, 2.514], [2.013, 8.883, 7.236], [4.818, 8.765, 0.514], [6.787, 1.058, 8.231]], "Zr": [[10.176, 4.006, 2.541], [0.343, 1.404, 4.086], [0.733, 7.323, 10.473], [3.294, 5.314, 8.116], [9.239, 4.137, 5.911], [7.754, 1.064, 4.894], [7.33, 0.852, 10.268], [4.675, 2.206, 2.558], [0.875, 2.492, 7.602]]}}, "run_times": ["melt and quench on the learned potential PET-MAD-S 1.6 (with VASP's single points, to correct its pressure), 6 runs (99 to 102 atoms): 5,184 to 6,758 s each on 4 vCPUs (AMD EPYC, Intel Xeon).", "r²SCAN+rVV10 relaxation in VASP, 6 runs (99 to 102 atoms): 415 to 1,597 s each on 16 vCPUs (AMD EPYC, Intel Xeon).", "r²SCAN response to a field in VASP, 4 runs (101 to 102 atoms): 1,409 to 2,681 s each on 16 vCPUs (AMD EPYC, Intel Xeon).", "r²SCAN+rVV10 force constants in VASP, 4 runs (101 to 102 atoms): 497 to 867 s each on 16 vCPUs (AMD EPYC).", "r²SCAN+rVV10 elastic constants in VASP, 6 runs (99 to 102 atoms): 1,110 to 1,604 s each on 16 vCPUs (AMD EPYC).", "HSE06 levels in VASP, 4 runs (101 to 102 atoms): 192 to 294 s each on 16 vCPUs (AMD EPYC, Intel Xeon).", "r²SCAN optical spectrum in VASP, 4 runs (101 to 102 atoms): 712 to 1,448 s each on 16 vCPUs (AMD EPYC, Intel Xeon)."]}